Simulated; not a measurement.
{"formula": "RuPd4Zn5", "space_group": "Pmmm", "property": "Bader charges", "method": {"name": "r²SCAN, with Bader's analysis of the density", "program": "our DFT code", "known_error": "In our tests on over 100 crystals, our DFT code's and VASP's mean charges of an element differed by 0.01 e in the median, and by about 0.3 e at most, in perchlorates, where our DFT code's match a calculation with all the electrons."}, "notes": ["Sites are numbered by element in the order of the structure's list, and are given only where an element's atoms differ by 0.05 e or more.", "A Bader charge is not an oxidation state: in a salt it's usually smaller, and in an alloy it also counts how the atoms share the space.", "Our own script averages the atoms' charges, and gives any maximum of the density on a bond between two like atoms of a non-metal or metalloid to those atoms.", "Electrons between the atoms, as in an electride, count as an atom's unless the density has a maximum there.", "The remaining notes are on the crystal's structure and ground state.", "r²SCAN can give a metal moments that are too large, or that the real one lacks, and can choose the wrong order."], "caution": "The crystal's structure or ground state is in some doubt; see the notes after the results.", "structure": {"cell": {"a": 2.907, "b": 6.421, "c": 14.806}, "sites": [["Ru", "2m", 0, 0.2477, 0], ["Pd", "4u", 0, 0.2498, 0.4002], ["Pd", "4u", 0, 0.251, 0.2011], ["Zn", "1d", 0.5, 0, 0.5], ["Zn", "1h", 0.5, 0.5, 0.5], ["Zn", "2s", 0.5, 0, 0.0991], ["Zn", "2s", 0.5, 0, 0.299], ["Zn", "2t", 0.5, 0.5, 0.0975], ["Zn", "2t", 0.5, 0.5, 0.2995]], "relaxed_in": "r²SCAN", "starting_structure": "a calculated one from the Alexandria database"}, "values": {"mean_charges_e": {"Ru": -0.34, "Pd": -0.47, "Zn": 0.44}, "charges_of_unlike_sites_e": {"Zn1": 0.48, "Zn2": 0.48, "Zn3": 0.38, "Zn4": 0.48, "Zn5": 0.38, "Zn6": 0.48}, "mean_basin_volumes_Å3": {"Ru": 16.6, "Pd": 16.5, "Zn": 11.1}}, "ground_state": {"method": "r²SCAN", "program": "our DFT code", "energy_above_hull_meV_per_atom": 41, "magnetic_order": "antiferromagnetic"}, "notes_on_the_results": {"notes": ["The remaining notes are on the crystal's structure and ground state.", "The crystal's relaxation began in space group P4/mmm with 10 atoms in the primitive cell, and didn't keep that symmetry.", "Against the structure on which the magnetic orders were first compared, the lowest one's relaxation strains the crystal by up to 5.5%.", "The ground state leaves out spin–orbit coupling, which is strong on Ru, and can change or remove the moments, and with them the order and any gap."]}, "run_times": {"this_property": ["Our DFT code, r²SCAN single point with Bader charges (40 atoms, 256 k-points, spin-polarised): 7.0 min on 16 vCPUs (AMD EPYC)."]}}